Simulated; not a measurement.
{"subject": "Segregation of Ni to the coincidence interface of Cu(111) with Al-terminated α-Al2O3(0001)", "series": ["Guests at the coincidence interface of Cu(111) with Al-terminated α-Al2O3(0001), in which the guest changes", "Ni at the interfaces of Cu (fcc), in which the other material or the faces that meet changes"], "method": "Plane-wave PAW r²SCAN, at a cutoff of 540 eV, with no spin–orbit coupling, zero-point energy or entropy. The periodic cell has 175 sites and one guest for every 0.72 nm² of the interface, 9.1 Å from its images. Its size is fixed, and its second interface, whose atoms are held, is 15.0 Å away across the Cu. The learned potential PET-MAD proposed forms at the interface from 23 starts. r²SCAN relaxed 8 of those forms, mostly the likeliest to be lowest. The perfect crystal, in a cell of 108 sites, was searched likewise. The starts had the guest both on sites and in holes, and an atom that it replaces goes to the perfect crystal. A guest beside a vacancy wasn't tried, and a large one may lie lower there. Nor was it tried on the sites of the Al2O3 or inside that, where it may lie lower. Relaxations ran to 0.015 eV/Å, looser than the program's default, on 6 k-points with a Gaussian smearing of 0.25 eV. Each energy is a single point on 33 k-points, at a smearing of 0.15 eV, with a search for lower electronic states, extrapolated to no smearing. In those the program solves a few k-points and interpolates to the rest, which isn't its default, and the search's trials take a coarser mesh. The other cells' meshes are about as dense. The other methods are such single points on r²SCAN's lowest structures, scaled to their own volume of Cu: PBEsol (510 eV, lengths × 0.9964) and RPBE (510 eV, lengths × 1.0269). Neighbours are an element's atoms up to 1.25 times as far as its nearest. A segregation energy is a form's energy less that of the guest's lowest form in the perfect crystal, so a negative one means that the interface binds it. Whether the guest would dissolve or precipitate isn't tested.", "known_errors": "In our tests on 6 cases at interfaces, twice the area moved the lowest segregation energy by 0.04 eV on average (8% of the mean size, and at most 0.11 eV), and the change in the work of separation by 0.07 eV on average (8% of the mean size, and at most 0.18 eV). Harder searches on other potentials found a form over 0.05 eV lower, in the bulk or at the interface, in none of 20 random cases, and on the faces in 4 of 20. None of those tests had a compound wire or SiO2. ", "lab_check": "Too few measurements could be compared to pass or fail our segregation energies at interfaces. Against the only one, a loosely measured enthalpy at Al's interface with Al₂O₃, r²SCAN bound the guest too weakly, by 57% of the measured size.", "clean_interface": {"method": "r²SCAN", "surface_cells_of_wire_and_partner": [13, 4], "angle_between_their_shortest_lattice_vectors_deg": 13.9, "wire_strain_percent": 0, "partner_principal_strains_percent": [-4.2, -4.2], "wire_thickness_A": 15.0, "partner_thickness_A": 10.1, "wire_atoms_in_a_full_layer": 13, "wire_atoms_added_at_the_interface": 4, "wires_outer_layers": [{"atoms": 4, "spacing_from_the_partners_first_layer_A": 0.79}, {"atoms": 13, "spacing_from_the_partners_first_layer_A": 2.64}], "pairs_across_the_interface": {"Cu-Al": {"shortest_A": 2.63, "within_3.04_A": {"pairs_per_nm2": 30.6, "mean_A": 2.77}}, "Cu-O": {"shortest_A": 2.0, "within_2.38_A": {"pairs_per_nm2": 16.7, "mean_A": 2.08}}}, "work_of_separation_J_m2": 1.68, "parted_face": "The faces keep the interface's own arrangement or number of atoms, so they aren't both perfect.", "work_of_adhesion_against_a_perfect_face_J_m2": 1.05, "work_of_parting_one_layer_within_the_wire_J_m2": 2.94, "found_by": "learned potentials' searches over translations and the number of the wire's atoms, with the lowest forms relaxed in r²SCAN. The orientation and termination were chosen, and the interface was kept sharp.", "works_between_the_materials": "They're of this form in a slab with the oxide's far face bare, since a second interface raises them."}, "doubts": ["Some of these results are doubtful; see the notes after them."], "in_the_perfect_crystal": [{"form": "in place of Cu", "r²SCAN": {"site_without_the_guest": {"neighbours": "12 Cu at a mean 2.53 Å", "Voronoi_volume_A3": 11.4}, "guest_to_neighbours_A": {"Cu": [2.51, 2.51, 2.51, 2.52, 2.52, 2.52, 2.52, 2.52, 2.52, 2.52, 2.52, 2.52]}, "guest_Voronoi_volume_A3": 11.2, "largest_move_of_the_host_A": 0.02, "guest_Bader_charge_e": -0.08, "guest_Hirshfeld_moment_muB": 0.0}, "PBEsol": {"guest_Hirshfeld_moment_muB": 0.0}, "RPBE": {"guest_Hirshfeld_moment_muB": 0.0}}], "at_the_interface": [{"form": "in place of Cu, 0.3 Å from the plane, towards the Al2O3", "such_places_per_nm2": 4.17, "r²SCAN": {"site_without_the_guest": {"neighbours": "3 O at a mean 2.09 Å, 3 Cu at a mean 2.42 Å and 4 Al at a mean 2.76 Å", "Voronoi_volume_A3": 11.8}, "guest_to_neighbours_A": {"O": [1.97, 1.98, 2.07], "Cu": [2.29, 2.54, 2.57], "Al": [2.62, 2.72, 2.74, 2.84]}, "guest_Voronoi_volume_A3": 11.4, "largest_move_of_the_host_A": 0.04, "guest_Bader_charge_e": 0.56, "guest_Hirshfeld_moment_muB": 1.23}}, {"form": "in place of Cu, 0.3 Å from the plane, towards the Al2O3 (the tightest site)", "such_places_per_nm2": 1.39, "r²SCAN": {"site_without_the_guest": {"neighbours": "3 O at a mean 2.07 Å, 3 Cu at a mean 2.39 Å and 4 Al at a mean 2.75 Å", "Voronoi_volume_A3": 11.4}, "guest_to_neighbours_A": {"O": [2.0, 2.0, 2.0], "Cu": [2.42, 2.42, 2.42], "Al": [2.72, 2.72, 2.72, 2.73]}, "guest_Voronoi_volume_A3": 11.1, "largest_move_of_the_host_A": 0.04, "guest_Bader_charge_e": 0.53, "guest_Hirshfeld_moment_muB": 1.21, "segregation_energy_eV": -0.19}}, {"form": "in place of Cu, 3.6 Å from the plane", "such_places_per_nm2": 4.17, "r²SCAN": {"site_without_the_guest": {"neighbours": "12 Cu at a mean 2.54 Å", "Voronoi_volume_A3": 11.6}, "guest_to_neighbours_A": {"Cu": [2.48, 2.49, 2.51, 2.51, 2.51, 2.53, 2.53, 2.53, 2.54, 2.56, 2.56, 2.57]}, "guest_Voronoi_volume_A3": 11.4, "largest_move_of_the_host_A": 0.03, "guest_Bader_charge_e": -0.08, "guest_Hirshfeld_moment_muB": 0.0, "segregation_energy_eV": 0.0}}, {"form": "in place of Cu, 1.5 Å from the plane", "such_places_per_nm2": 4.17, "r²SCAN": {"site_without_the_guest": {"neighbours": "10 Cu at a mean 2.55 Å and 1 Al at a mean 2.68 Å", "Voronoi_volume_A3": 12.6}, "guest_to_neighbours_A": {"Cu": [2.45, 2.49, 2.49, 2.51, 2.52, 2.53, 2.55, 2.57, 2.59, 2.61], "Al": [2.64]}, "guest_Voronoi_volume_A3": 12.3, "largest_move_of_the_host_A": 0.05, "guest_Bader_charge_e": -0.41, "guest_Hirshfeld_moment_muB": 0.0, "segregation_energy_eV": 0.02}}, {"form": "in place of Cu, 1.7 Å from the plane", "such_places_per_nm2": 4.17, "r²SCAN": {"site_without_the_guest": {"neighbours": "10 Cu at a mean 2.48 Å", "Voronoi_volume_A3": 11.8}, "guest_to_neighbours_A": {"Cu": [2.27, 2.39, 2.41, 2.42, 2.43, 2.45, 2.49, 2.57, 2.57, 2.64]}, "guest_Voronoi_volume_A3": 11.6, "largest_move_of_the_host_A": 0.06, "guest_Bader_charge_e": -0.15, "guest_Hirshfeld_moment_muB": 0.0, "segregation_energy_eV": 0.08}}, {"form": "in place of Cu, 1.4 Å from the plane", "such_places_per_nm2": 4.17, "r²SCAN": {"site_without_the_guest": {"neighbours": "10 Cu at a mean 2.56 Å, 1 Al at a mean 2.92 Å and 3 O at a mean 3.74 Å", "Voronoi_volume_A3": 13.3}, "guest_to_neighbours_A": {"Cu": [2.45, 2.46, 2.49, 2.52, 2.54, 2.56, 2.56, 2.56, 2.57, 2.6], "Al": [2.89], "O": [3.35, 3.94, 4.04]}, "guest_Voronoi_volume_A3": 12.9, "largest_move_of_the_host_A": 0.07, "guest_Bader_charge_e": -0.16, "guest_Hirshfeld_moment_muB": 0.0, "segregation_energy_eV": 0.12}}, {"form": "in place of Cu, 1.5 Å from the plane (the roomiest site)", "such_places_per_nm2": 1.39, "r²SCAN": {"site_without_the_guest": {"neighbours": "9 Cu at a mean 2.55 Å", "Voronoi_volume_A3": 14.7}, "guest_to_neighbours_A": {"Cu": [2.5, 2.5, 2.5, 2.53, 2.53, 2.53, 2.54, 2.54, 2.54]}, "guest_Voronoi_volume_A3": 14.4, "largest_move_of_the_host_A": 0.03, "guest_Bader_charge_e": 0.01, "guest_Hirshfeld_moment_muB": 0.0, "segregation_energy_eV": 0.21}}], "cohesion": {"method": "The cell is parted between its two materials by 13 Å of vacuum, with a dipole correction, and relaxed. The change in the work of separation is the guest's energy on the faces less that in its lowest form at the interface (Rice and Wang's measure), so a positive one strengthens it and a negative one embrittles it. This is ideal brittle parting, with no plasticity, and it matters only as far as the guest gathers there. r²SCAN relaxed 5 of the potential's forms on the faces. The two materials stay joined at the cell's second interface.", "lab_check": "This sort missed its lab check, of the sign of a guest's effect on adhesion. With the guest in the lowest form that counted on either face, r²SCAN (in some cases r²SCAN+rVV10) had the right sign in 12 of 13 cases where it lowers a measured adhesion, and in 6 of 11 where it raises one (3 of 11 before we found values on oxides' faces unsound, and stopped counting them). With the guest kept on the wire's face those were 9 of 13 and 9 of 11. Most of the measurements are loose, and a bare face can be far more reactive than a real one.", "doubts": ["Some of these results are doubtful; see the notes after them."], "with_the_guest_on_the_face_of_the_wire": {"form": "in place of Cu, 2.0 Å beneath the outermost plane of the face of Cu, which is only of adatoms", "r²SCAN": {"site_without_the_guest": {"neighbours": "10 Cu at a mean 2.51 Å", "Voronoi_volume_A3": 13.9}, "guest_to_neighbours_A": {"Cu": [2.3, 2.41, 2.43, 2.46, 2.46, 2.47, 2.48, 2.51, 2.54, 2.61]}, "guest_Voronoi_volume_A3": 12.2, "largest_move_of_the_host_A": 0.3, "guest_Bader_charge_e": -0.13, "guest_Hirshfeld_moment_muB": 0.0, "change_in_work_function_eV": 0.02, "segregation_energy_eV": 0.1}, "PBEsol": {"guest_Hirshfeld_moment_muB": 0.0}, "RPBE": {"guest_Hirshfeld_moment_muB": 0.0}, "at_this_coverage": {"r²SCAN": {"J_m2": 0.07, "percent_of_the_clean_work": 4.4}}}, "with_the_guest_on_the_face_of_the_other_material": "No value is given. In this cell a guest there can trade electrons with the wire, through the second interface, which it couldn't once they were parted. ", "notes_on_the_results": {"doubts": ["So its faces are metastable, and the value of a guest that disturbs them is unsure by up to about 0.6 eV."]}}, "structure": {"about": "The lowest form at the interface, relaxed in r²SCAN, in Å, from the guest outwards. The interface is normal to z.", "cell": [[8.849, 2.19, 0.0], [-6.321, 6.569, 0.0], [0.0, 0.0, 25.072]], "atoms": "Ni 0.00 0.00 0.00; O 1.30 0.42 1.42; O -0.52 -1.28 1.42; O -1.05 1.15 1.36; Cu -0.83 0.49 -2.07; Cu 0.54 -1.69 -1.81; Cu 1.77 0.50 -1.80; Al 0.53 -2.47 0.69; Al 1.79 1.93 0.69; Al -0.10 0.10 2.73; Al -2.63 0.84 0.69; Cu -2.00 -1.72 -1.83; Cu 0.55 2.64 -1.81; O 2.07 -2.13 1.43; Al 2.43 -0.63 2.36; O 0.73 3.09 1.44; O -3.12 -0.66 1.43; Al -2.01 -1.72 2.37; Al -0.74 2.65 2.36; Cu -3.29 0.46 -1.84; Cu -2.02 2.63 -1.95; O 1.05 -0.97 3.62; O -1.61 -0.36 3.62; O 0.24 1.64 3.62; Cu 3.08 -1.72 -1.95; O 3.87 -0.15 1.38; Cu -0.74 -1.03 -3.99; Cu 0.53 1.21 -3.98; O 0.02 -3.97 1.38; O -2.37 -3.21 1.43; Cu 3.06 -3.18 -0.06; O -3.69 2.01 1.42; Cu -0.68 -3.84 -2.10; Cu 1.79 -0.97 -3.95; Cu -4.55 -0.78 -0.08; O 2.81 0.73 3.61; O -1.02 -2.74 3.61; Cu -2.04 1.21 -4.04; O -2.11 2.31 3.61; Cu 4.34 0.37 -2.10; Cu 3.04 1.19 -3.99; Cu 0.55 -3.15 -4.04; Al 4.93 -1.34 0.71; Al 3.05 -3.18 2.70; Al 0.52 -2.45 4.54; Al 4.32 1.21 2.70; O 3.41 -1.65 3.61; Al 1.79 1.93 4.53; Cu -0.72 3.37 -3.96; Cu -3.24 -0.98 -4.01; Al -2.64 0.84 4.54; O 1.55 -3.64 3.61; O -3.38 -2.06 3.62; O 4.46 -2.86 1.42; Cu -2.04 -3.16 -4.01; Cu 1.80 3.38 -3.99; O -4.18 0.55 3.62; Al 2.42 -0.62 4.98; Cu -4.55 2.68 -1.95; Al -2.00 -1.72 4.98; Al -0.74 2.66 4.98; O -5.53 0.08 1.44; Al -5.17 1.58 2.36; Cu 3.05 -3.18 -4.02; Cu 4.32 -1.03 -4.04; O 1.38 0.57 5.83; O -0.45 -1.41 5.84; Cu 0.52 -0.26 -6.04; O -1.25 1.16 5.83; Cu -5.82 0.44 -1.83; Cu 5.59 -1.75 -1.85; Cu -4.56 1.19 -3.96; Cu -2.00 -0.26 -6.07; Cu -0.74 1.93 -6.07; O 1.91 -2.12 5.84; Cu -0.74 -2.45 -6.07; O 0.81 2.97 5.83; Cu 1.79 1.93 -6.05; O -3.04 -0.52 5.84; Cu 1.79 -2.44 -6.07; Cu 3.05 -0.26 -6.07; Al 4.95 -1.35 4.53; Al -0.11 0.11 6.88; O 0.11 -3.81 5.83; O 3.18 2.26 5.83; O 3.98 -0.32 5.83; O -3.61 1.87 5.84; Cu -3.28 1.93 -6.07; Cu 0.52 4.12 -6.04; Al -5.16 1.57 4.98; O 5.97 -2.55 3.62; Al 0.53 -2.46 7.11; Cu -4.54 -0.26 -6.05; Al 1.79 1.93 7.10; O -6.54 1.23 3.62; Cu 7.29 -2.18 -0.08; Al -2.63 0.84 7.11; Cu 4.32 -2.46 -6.07; O 4.54 -2.72 5.84; O 0.35 1.48 8.02; O 0.84 -0.99 8.06; Al 3.05 -3.18 6.89; Cu -0.74 0.47 -8.13; O -1.52 -0.18 8.04; Al 7.47 -2.08 2.70; Cu 5.58 -0.26 -6.08; Al -4.53 -0.98 6.88; Cu 1.79 0.47 -8.12; Cu 0.53 -1.71 -8.13; Cu -2.00 -1.72 -8.13; Cu 0.53 2.66 -8.12; O 2.90 0.91 8.02; O -0.92 -2.91 8.04; Cu -5.80 1.93 -6.07; O 6.33 -1.03 5.84; O -2.29 2.32 8.04; Al 4.94 -1.35 7.11; Cu -3.27 0.47 -8.13; Cu -2.00 2.66 -8.13; Cu 3.05 -1.72 -8.13; O 1.64 -3.48 8.04; Al 2.42 -0.61 8.59; O 3.50 -1.80 8.04; O 2.12 3.41 8.02; Al -2.00 -1.72 8.59; Al -0.73 2.66 8.59; O -4.06 0.38 8.06; Cu -0.74 -3.91 -8.13; Cu 4.32 0.47 -8.13; O 5.27 0.13 8.04; Cu -4.53 2.66 -8.13; Cu -5.80 0.47 -8.12; Cu 5.59 -1.72 -8.13; Al -5.17 1.56 8.59; Cu 0.52 1.20 -10.18; Cu -0.74 -0.99 -10.20; O 6.06 -2.36 8.06; Al 7.48 -2.08 6.88; Cu 1.79 -0.98 -10.21; Cu -2.01 1.21 -10.18; Cu 0.54 -3.18 -10.18; Cu -0.78 0.46 10.66; Cu 3.06 1.20 -10.18; Cu -3.26 -1.00 -10.20; Cu -0.73 3.39 -10.21; Cu 0.54 -1.66 10.65; Cu -2.00 -3.18 -10.20; Cu 1.79 3.40 -10.18; Cu 1.83 0.48 10.86; Cu 4.31 -1.00 -10.18; Cu 3.06 -3.18 -10.20; Cu -3.32 0.46 10.65; Cu 0.51 2.62 10.86; Cu -4.54 1.19 -10.21; Cu -2.00 -1.72 10.98; Cu -2.01 2.64 10.80; Cu -0.73 -3.87 10.66; Cu 3.08 -1.72 10.80; Cu 4.34 0.44 10.66; Cu -4.54 2.68 10.80; Cu 5.62 -1.76 10.65; Cu 0.50 -0.26 -12.28; Cu -5.83 0.51 10.86; Cu -2.02 -0.21 -12.24; Cu -0.74 1.91 -12.24; Cu 1.79 1.93 -12.19; Cu -0.69 -2.45 -12.24; Cu 3.08 -0.25 -12.24; Cu 1.79 -2.43 -12.26; Cu -3.28 1.93 -12.26; Cu 0.54 4.15 -12.28; Cu -4.51 -0.28 -12.28; Cu 4.33 -2.46 -12.26; Cu 5.55 -0.29 -12.24; Cu -5.81 1.95 -12.24"}, "notes_on_the_results": {"doubts": ["In PBEsol and RPBE, at the interface, there's no value. Another form or spin state lies over 0.05 eV below r²SCAN's lowest there, in those methods."]}, "run_times": ["relaxations with the learned potential PET-MAD, which propose the guest's sites, 3 runs (108 to 175 atoms): 90 to 257 s each on 16 vCPUs (AMD EPYC, Intel Xeon).", "r²SCAN relaxation, 3 runs (108 to 175 atoms): 102 to 649 s each on 8 vCPUs (AMD EPYC, Intel Xeon).", "r²SCAN relaxation, 11 runs (108 to 175 atoms): 175 to 1,266 s each on 16 vCPUs (AMD EPYC, AMD EPYC 9755, Intel Xeon).", "r²SCAN single point, with a search for lower electronic states, in the DFT code, 2 runs (108 to 175 atoms): 44 to 92 s each on one H200.", "r²SCAN single point, with a search for lower electronic states, in the DFT code, 2 runs (108 to 175 atoms): 909 to 1,011 s each on 16 vCPUs (AMD EPYC, Intel Xeon).", "PBEsol stresses of the perfect crystal, for its lattice, in the DFT code (1 atoms): 4 s on 16 vCPUs (AMD EPYC).", "PBEsol single point, with a search for lower electronic states, in the DFT code (108 atoms): 405 s on 16 vCPUs (AMD EPYC).", "PBEsol single point, with a search for lower electronic states, in the DFT code, 3 runs (108 to 175 atoms): 24 to 65 s each on one H200.", "RPBE stresses of the perfect crystal, for its lattice, in the DFT code (1 atoms): 5 s on 16 vCPUs (AMD EPYC).", "RPBE single point, with a search for lower electronic states, in the DFT code (108 atoms): 424 s on 16 vCPUs (AMD EPYC).", "RPBE single point, with a search for lower electronic states, in the DFT code, 2 runs (108 to 175 atoms): 30 to 33 s each on one H200.", "r²SCAN single point, with a search for lower electronic states, in the DFT code, 7 runs (175 atoms): 449 to 931 s each on 32 vCPUs (AMD EPYC).", "PBEsol single point, with a search for lower electronic states, in the DFT code, 3 runs (175 atoms): 44 to 70 s each on one H100.", "RPBE single point, with a search for lower electronic states, in the DFT code, 4 runs (175 atoms): 41 to 77 s each on one H100.", "r²SCAN relaxation (175 atoms): 19 s on one H200.", "r²SCAN relaxation, 7 runs (175 to 176 atoms): 22 to 48 s each on one H100.", "r²SCAN single point, with a search for lower electronic states, in the DFT code, 4 runs (175 atoms): 63 to 190 s each on one H100."]}